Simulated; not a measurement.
{"formula": "Sr3WN4", "space_group": "Pmn2_1", "property": "point defect", "of": {"defect": "N vacancy", "site": ["N", "2a", 0, 0.8161, 0.142]}, "method": {"name": "DD-RSH-CAM supercell at one k-point, with the atoms held where r²SCAN left them after a search in PBEsol, and corrected for its size", "program": "VASP 6.6.1, with our DFT code for the band gap and the permittivities, and pydefect 0.10.1 for the correction", "known_error": "Seven anion vacancies' levels were 0.2 eV from measured ones on average."}, "notes": ["VASP then ran DD-RSH-CAM on three of the defect's structures and on the perfect cell, with the atoms held. Those are the states that were stable in r²SCAN or might become so, and the hybrid hasn't tested any other charge. The valence-band top is the perfect cell's highest level, moved by r²SCAN's step from its k-point to the true top, and the gap of 3.8 eV is DD-RSH-CAM's by our DFT code. These values leave out spin–orbit coupling, which hardly changes the ground state's gap. DD-RSH-CAM's share of exact exchange falls from 100% at short range to 22% at long range, which is the inverse of the crystal's electronic permittivity, and is half way between at 0.4 Å. Where a band edge is made of d levels whose shell isn't full, DD-RSH-CAM's gap can be far too wide: by 1 to 3 eV in the monoxides from MnO to NiO (Liu et al., 2020, J. Phys.: Condens. Matter 32, 015502). In our tests it is 0.7 eV too wide in TiO₂, whose shell is empty, and in LiCoO₂, whose cobalt has no moment, it is 6.5 eV where HSE06 gives 4.2.", "The remaining notes are on the crystal's structure and ground state.", "The gap in r²SCAN is typically 20 to 30% too narrow, by our tests."], "caution": "The crystal's structure or ground state is in some doubt; see the notes after the results.", "structure": {"cell": {"a": 7.922, "b": 6.885, "c": 5.69}, "sites": [["Sr", "2a", 0, 0.1437, 0], ["Sr", "4b", 0.2433, 0.3255, 0.4989], ["W", "2a", 0, 0.821, 0.4662], ["N", "2a", 0, 0.0878, 0.5459], ["N", "2a", 0, 0.8161, 0.142], ["N", "4b", 0.2023, 0.692, 0.5525]], "relaxed_in": "r²SCAN", "starting_structure": "a calculated one from the Open Quantum Materials Database"}, "values": {"host_band_gap_eV": 3.81, "stable_charges": [1, 0], "further_charges_may_be_stable": true, "transition_levels": [{"charges": "+1/0", "above_valence_band_eV": 2.97, "below_conduction_band_eV": 0.85}]}, "ground_state": {"method": "r²SCAN", "program": "our DFT code", "energy_above_hull_meV_per_atom": 49, "magnetic_order": "none"}, "notes_on_the_results": {"notes": ["Charges from +3 to −1 were calculated, in a supercell of 64 atoms whose images lie 11.4 Å apart. There, at one mean-value k-point, away from Γ, VASP relaxed ten defect structures with PBEsol, and then, with r²SCAN, the best at each charge that the defect held. A relaxation stops, often at its first step in the second functional, once it is predicted to gain under 4 meV more in the first or 8 meV in the second, and that gain is counted. One that runs out of steps may have up to 50 meV left. The size correction (after Kumagai and Oba) uses a static permittivity of 8.9 to 11.7 by axis. Of three sites it is on the one that is lowest at a charge of +3, by 0.29 and 0.38 eV in PBEsol. Its other charges were started only there, and on another site its levels may differ.", "As the Fermi level rises through the gap, the defect's charge goes from +1 to 0. (+1/0) lies 2.97 eV above the valence-band top and 0.85 eV below the conduction-band bottom. No negative state was found to be stable in the gap (but no starting structure put a second electron into the first one's distortion).", "Counting from the valence-band top, the study from r²SCAN's energies, in HSE06's gap of 3.1 eV, has (+1/0) at 2.29 eV. That puts (+1/0) 0.84 eV below HSE06's conduction-band bottom. That study's energy at a charge of 0 isn't plain r²SCAN's, whose self-interaction tends to spread a carrier. The trapped electron's energy is taken from its orbital, as calculated in the same structure without that carrier. Not all of that study's levels are settled.", "At a charge of +1, its nearest W (at first 1.85 Å away) moves about 0.15 Å outwards. At a charge of 0, with one unpaired electron and 50% of the atoms' spin on one W and three Sr, its nearest W (at first 1.85 Å away) moves about 0.15 Å outwards.", "With self-interaction taken out, the study in r²SCAN traps an electron 0.84 eV from the conduction-band bottom, at a charge of 0. Methods can differ by half an eV or more on such a carrier, even on one structure.", "The remaining notes are on the crystal's structure and ground state.", "The crystal lies 49 meV per atom above another structure of this formula, one built by analogy with a form of Sr₃MoN₄, in space group C2/c."]}, "run_times": {"this_property": ["Our DFT code, r²SCAN DFPT permittivity and Born charges with their ground state (16 atoms, 48 k-points, further k-points of its own for the field's response): 66 s on 4 vCPUs (Intel Xeon).", "Our DFT code, RPA@r²SCAN dielectric matrix at one q-point with its ground state (16 atoms, 2 k-points, 1,295 empty bands, 150 eV screening cutoff): 27 s on 16 vCPUs (AMD EPYC).", "Our DFT code, DD-RSH-CAM single point (16 atoms, 36 k-points): 1.8 min on 16 vCPUs (Intel Xeon).", "Our DFT code, DD-RSH-CAM's screened stand-in single point with band energies (16 atoms, 36 k-points, bands at 1 k-point): 1.8 min on 16 vCPUs (Intel Xeon).", "Our DFT code, r²SCAN single point (16 atoms, 36 k-points): 10 s on 4 vCPUs (AMD EPYC).", "Our DFT code, HSE06 single point with band energies (16 atoms, 36 k-points, bands at 1 k-point): 65 s on 16 vCPUs (AMD EPYC).", "Our DFT code, r²SCAN single point with band energies (16 atoms, 90 k-points, bands at 4 k-points): 20 s on 4 vCPUs (AMD EPYC).", "Our DFT code, r²SCAN DFPT Γ-point phonons, permittivity and Born charges with their ground state (16 atoms, 48 k-points, further k-points of its own for the field's response): 57 s on 16 vCPUs (AMD EPYC).", "pydefect, finite-size charge corrections, 16 runs: 2 to 7 s each on 4 vCPUs, summing to 50 s.", "Its runs, timed or not, include those on the perfect crystal, and the semilocal search for the defect's structures."]}}